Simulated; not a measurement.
{"formula": "YPd5Al7", "space_group": "Imm2", "property": "electric field gradients and quadrupole couplings", "method": {"name": "r²SCAN", "program": "our DFT code", "known_error": "In our tests on 74 crystals, 83 quadrupole couplings of various elements lay typically 10% from the measured ones, and within 25% four times in five, though small ones can be far off."}, "notes": ["The gradients are for atoms at rest. Vzz is the tensor's principal value of largest size. A coupling is the size of eQVzz/h, for the isotope's tabulated quadrupole moment Q (Stone, IAEA, INDC(NDS)-0833, 2021). A site's number counts its element's sites in the structure's order."], "caution": "Some of these results are doubtful; see the notes after them.", "structure": {"cell": {"a": 5.347, "b": 9.024, "c": 8.661}, "sites": [["Y", "2a", 0, 0, 0], ["Pd", "2b", 0, 0.5, 0.2824], ["Pd", "8e", 0.2486, 0.2675, 0.749], ["Al", "2a", 0, 0, 0.3564], ["Al", "2a", 0, 0, 0.6581], ["Al", "2b", 0, 0.5, 0.731], ["Al", "4d", 0, 0.2888, 0.4924], ["Al", "4d", 0, 0.3491, 0.0171]], "relaxed_in": "r²SCAN", "starting_structure": "a calculated one from the Alexandria database"}, "values": {"sites": {"Y": {"Vzz_1e21_V_per_m2": -2.78, "asymmetry": 0.63}, "Pd1": {"Vzz_1e21_V_per_m2": -6.77, "asymmetry": 0.53, "isotope": "105Pd", "quadrupole_coupling_size_MHz": 108, "highest_NQR_line_MHz": 30.9}, "Pd2": {"Vzz_1e21_V_per_m2": 4.92, "asymmetry": 0.95, "isotope": "105Pd", "quadrupole_coupling_size_MHz": 78.5, "highest_NQR_line_MHz": 20.9}, "Al1": {"Vzz_1e21_V_per_m2": 3.06, "asymmetry": 0.3, "Vzz_axis": "along a", "isotope": "27Al", "quadrupole_coupling_size_MHz": 10.8, "highest_NQR_line_MHz": 3.2}, "Al2": {"Vzz_1e21_V_per_m2": -2.79, "asymmetry": 0.23, "Vzz_axis": "along c (towards a neighbouring Al)", "isotope": "27Al", "quadrupole_coupling_size_MHz": 9.88, "highest_NQR_line_MHz": 2.93}, "Al3": {"Vzz_1e21_V_per_m2": 3.07, "asymmetry": 0.93, "Vzz_axis": "along c", "isotope": "27Al", "quadrupole_coupling_size_MHz": 10.9, "highest_NQR_line_MHz": 2.91}, "Al4": {"Vzz_1e21_V_per_m2": -2.34, "asymmetry": 0.71, "Vzz_axis": "along c", "isotope": "27Al", "quadrupole_coupling_size_MHz": 8.3, "highest_NQR_line_MHz": 2.3}, "Al5": {"Vzz_1e21_V_per_m2": 2.55, "asymmetry": 0.25, "Vzz_axis": "along a", "isotope": "27Al", "quadrupole_coupling_size_MHz": 9.06, "highest_NQR_line_MHz": 2.68}}}, "ground_state": {"method": "r²SCAN", "program": "our DFT code", "energy_above_hull_meV_per_atom": 104, "magnetic_order": "none"}, "notes_on_the_results": {"notes": ["By Löwdin's projections, Al1's p orbital along the axis of Vzz holds 0.61 electrons, and the two across it 0.82 each on average; Al2's p orbital along the axis of Vzz holds 0.85 electrons, and the two across it 0.70 each on average; Al3's p orbital along the axis of Vzz holds 0.67 electrons, and the two across it 0.81 each on average. These counts move charge from anions to cations, so they compare only between sites with like neighbours, and to about 0.03 electron. In our tests such counts followed large changes of a gradient, but not always those of about 10%.", "The gradient at Pd1 and Pd2 is what is left of large parts that cancel. In our repeats of gradients over 0.3 × 10²¹ V/m² that passed our other checks, our DFT code's and VASP's sizes differed by over a quarter at 3 of 36 sites of Pd and 12 of 55 of Pt.", "At Y, Pd1 and Pd2, a coarser mesh of k-points may change the gradient by up to a quarter, or by 0.04 × 10²¹ V/m² where it is small.", "Where the asymmetry is near 1, Vzz's sign and axis say little."]}, "run_times": {"this_property": ["Our DFT code, r²SCAN single point with electric field gradients, 2 runs (13 atoms): 18 s (500 k-points) and 21 s (1,008 k-points) on 16 vCPUs (AMD EPYC).", "Our DFT code, r²SCAN single point (13 atoms, 500 k-points): 16 s on 16 vCPUs (AMD EPYC).", "Together these used 15 vCPU-minutes."]}}